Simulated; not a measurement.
{"formula": "C12H11Cl2HgNOS", "space_group": "P-1", "property": "band gap", "method": {"name": "HSE06, without phonons or spin–orbit coupling, but for the values that name the coupling", "program": "dft", "known_error": ""}, "notes": ["The change that spin–orbit coupling makes to the gap is from HSE06 made self-consistent with it.", "Coordinates of k are in the reciprocal axes of the conventional cell."], "structure": {"cell": {"a": 6.347, "b": 10.895, "c": 11.488, "alpha": 110.73, "beta": 99.26, "gamma": 107.82}, "sites": [["N", "2i", 0.222, 0.2001, 0.0181], ["H", "2i", 0.0321, 0.1663, 0.2637], ["H", "2i", 0.1295, 0.7268, 0.5951], ["H", "2i", 0.1048, 0.0657, 0.4601], ["H", "2i", 0.1963, 0.8217, 0.3807], ["H", "2i", 0.3417, 0.8688, 0.1008], ["H", "2i", 0.343, 0.8772, 0.8903], ["H", "2i", 0.2888, 0.5695, 0.4592], ["H", "2i", 0.3145, 0.8029, 0.251], ["H", "2i", 0.3293, 0.3265, 0.5706], ["H", "2i", 0.3514, -0.0099, 0.7035], ["H", "2i", 0.3933, 0.2214, 0.1965], ["Hg", "2i", 0.2525, 0.5286, 0.9088], ["C", "2i", 0.0222, 0.1768, 0.9324], ["C", "2i", 0.0233, 0.1689, 0.1699], ["C", "2i", 0.1829, 0.8562, 0.9157], ["C", "2i", 0.1828, 0.8516, 0.0348], ["C", "2i", 0.2258, 0.8616, 0.3072], ["C", "2i", 0.2245, 0.1978, 0.1353], ["C", "2i", 0.2735, 0.1108, 0.4482], ["C", "2i", 0.2978, 0.7731, 0.5838], ["C", "2i", 0.3604, 0.0202, 0.37], ["C", "2i", 0.3982, 0.2576, 0.5094], ["C", "2i", 0.3873, 0.6839, 0.5072], ["C", "2i", 0.423, 0.9203, 0.6451], ["O", "2i", 0.4107, 0.2251, 0.9831], ["S", "2i", 0.0697, 0.1926, 0.7923], ["Cl", "2i", 0.1856, 0.5189, 0.7004], ["Cl", "2i", 0.2885, 0.5366, 0.1186]], "relaxed_in": "r²SCAN+rVV10", "starting_structure": "a measured one from the Crystallography Open Database"}, "values": {"band_gap_eV": 3.63, "gap_type": "indirect", "valence_top_at": "zone-boundary point k = (0, 0, 0.5)", "conduction_bottom_at": "Γ", "least_direct_gap_eV": 3.69, "least_direct_gap_at": "Γ", "band_gap_with_spin_orbit_eV": 3.63, "least_direct_gap_with_spin_orbit_eV": 3.69}, "ground_state": {"method": "r²SCAN+rVV10", "program": "dft", "energy_above_hull_meV_per_atom": 269, "band_gap_eV": 2.8, "band_gap_with_spin_orbit_eV": 2.8, "magnetic_order": "none"}, "notes_on_the_results": {"notes": ["The remaining notes are on the crystal's structure and ground state.", "Its volume ends 6% smaller than in the measured structure from which it began. The calculation leaves out thermal and zero-point expansion."]}, "run_times": {"this_property": ["HSE06 single point with band energies, 2 runs (58 atoms): 17 s (8 k-points, bands at 2 k-points) and 32 s (12 k-points, bands at 5 k-points) on 32 vCPUs (AMD EPYC).", "HSE06+SOC single point with band energies (58 atoms, 8 k-points, bands at 2 k-points): 1.7 min on 32 vCPUs (AMD EPYC).", "Together these used 79 vCPU-minutes."]}}